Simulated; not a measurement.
{"series": "Ni(CO)* → Ni* + CO*, on the clean faces of conductors", "what_changes": "the face", "about": "These values are gathered from the members' own records, and the series may have further members that aren't given here. A pair of members is compared in the methods that have both. The methods disagree on it if two put it in opposite orders, each by more than any stated margin, and it's otherwise too close to tell if one is within that margin. Signs are counted likewise. A percentage is null where the mean size is within the margin. Agreement between methods doesn't show that they're right.", "quantities": [{"quantity": "the reaction's energy, in eV", "methods_and_checks": ["Plane-wave PAW DFT. rev-vdW-DF2 made the structures and vibrations, from starts that learned potentials proposed, and r²SCAN+rVV10, optB88-vdW and RPBE are single points on those structures. optB88-vdW is close kin to rev-vdW-DF2, so their agreement shows little, and RPBE has no dispersion, so it binds large fragments too weakly. A star marks what is adsorbed. Each fragment is alone in its cell on a clean face, where a film that grows is crowded and rough. Energies are electronic, with no zero-point energy unless they say so. Against 9 binding energies of H, O and small molecules on Ru, Rh and Ir, derived from measurements, the mean absolute error was 0.33 eV (29% of the mean size) in rev-vdW-DF2, 0.49 (43%) in r²SCAN+rVV10, 0.33 (29%) in optB88-vdW and 0.29 (25%) in RPBE. In rev-vdW-DF2, all of them were too strong. RPBE's error is mostly that of NH₃ and two alkanes, which it binds too weakly or not at all. In rev-vdW-DF2, 7 differences between them of over 0.2 eV (0.61 on average) were 25% off, and 100% had the right sign. So rev-vdW-DF2 missed our pass mark (0.2 eV and 25%, with differences under 50% off and 85% right in sign). Trends between faces are barely tested. No measured case had a halogen, a precursor or a large ligand, or was on Mo or a compound. In all 26 whole reactions that were checked against tabulated enthalpies (of metal halides, carbonyls and RuO₄), all four methods put the way from the gaseous precursor to the film too far uphill, by a mean 1.6 to 1.9 eV a molecule (47% to 57% of the mean size). Their spread doesn't show this error, and how it's shared among the steps is unknown."], "members": [{"member": "Ni(111)", "rev-vdW-DF2": -0.03, "r²SCAN+rVV10": 0.11, "optB88-vdW": -0.06, "RPBE": -0.14}, {"member": "NiAl(100)", "rev-vdW-DF2": 0.23, "r²SCAN+rVV10": 0.27, "optB88-vdW": 0.16, "RPBE": 0.59}, {"member": "NiAl(110)", "rev-vdW-DF2": 0.45, "r²SCAN+rVV10": 0.44, "optB88-vdW": 0.48, "RPBE": 0.55}, {"member": "NiSi(010)", "rev-vdW-DF2": 0.46, "r²SCAN+rVV10": 0.52, "optB88-vdW": 0.45, "RPBE": 0.49}, {"member": "NiSi(111)", "rev-vdW-DF2": 0.84, "r²SCAN+rVV10": 0.97, "optB88-vdW": 0.83, "RPBE": 0.84}, {"member": "NiSi₂(111)", "rev-vdW-DF2": 1.27, "r²SCAN+rVV10": 1.35, "optB88-vdW": 1.24, "RPBE": 1.28}, {"member": "Ni₂Al₃(10-11)", "rev-vdW-DF2": 0.51, "r²SCAN+rVV10": 0.51, "optB88-vdW": 0.42, "RPBE": 0.84}, {"member": "δ-Ni₂Si(100)", "rev-vdW-DF2": 0.04, "r²SCAN+rVV10": 0.05, "optB88-vdW": 0.04, "RPBE": 0.02}]}, {"quantity": "the barrier, as the rise from the reactants to the highest of them, the top and the products, in eV"}]}